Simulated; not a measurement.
{"material": "amorphous Si₆₉Mg₃₁ oxynitride with 50% N", "family": "silicate glasses and oxynitrides", "design": {"base": "Si", "second": "Mg", "second_percent": 31, "third": null, "third_percent": 0, "fourth": null, "fourth_percent": 0, "nitrogen": 50}, "nominal_atomic_percent": {"Mg": 13.18, "N": 28.74, "O": 28.74, "Si": 29.34}, "method": "One cell of this glass, which learned potentials quenched from the melt and DFT then relaxed. One cell's values scatter about the glass's. Springs kept the hot anions from pairing. So fast a quench leaves more disorder than a real glass has, and the composition may really crystallise or unmix. VASP then calculated the cells in r²SCAN+rVV10 at one k-point, without spin. A cell counts as relaxed if no force is over 0.15 eV/Å. A learned potential proposes how the ions follow a strain or a field, and directions in which it slides are pinned. That can leave one cell's modulus a fifth too high. The moduli are Voigt's averages, an upper bound. Neighbours are counted within 1.32 times the cation's usual distance to its three nearest anions, and their means are over the cations. The mean bond length averages each kind of bond's median. The formation energy is from the elements' crystals and molecules, whose runs had their own cutoff and k-meshes, with no correction. The electrons' responses are plain r²SCAN's. The spectrum is of independent electrons on a finer mesh, with the empty bands raised by HSE06's shift. Tauc's line is fitted where α is 30,000 to 200,000 per cm, and no gap is given where it ends well below the cells' lowest transitions. The index is at 633 nm, from ε∞ in a finite field, with that spectrum's dispersion.", "check_against_measurements": {"summary": "Against measurements on dense films and bulk glasses of oxides and oxynitrides, this method's mean error, and its root-mean-square error in a change, were: density 1% low and 5% (45 cases); Young's modulus 18% low and 21% (29 cases); index 1% high and 3% (34 cases); dielectric constant κ 3% low and 37% (76 cases); Tauc gap 13% low and 23% (31 cases, and 1 with no value). Over amorphous materials of all sorts, they were 1% high and 2% for 50 bond lengths, and 1% high and 13% for 53 coordination numbers. No formation energy or thermal conductivity was compared.", "properties": {"density": {"bar": "met", "least_change_taken_as_resolved": "12%"}, "Young's modulus": {"bar": "missed, with an error in a change of 21% (23% among films), against a bar of 11% and 64% for predicting no change", "least_change_taken_as_resolved": "26%"}, "refractive index": {"bar": "missed, with an error in a change of 4.1% among films, against a bar of 3.5% and 19% for predicting no change", "least_change_taken_as_resolved": "7%"}, "dielectric constant κ": {"bar": "missed, with an error in a change of 37% (45% among films), against a bar of 15% and 90% for predicting no change", "least_change_taken_as_resolved": "45%"}, "Tauc gap": {"bar": "missed, with an error in a change of 23%, against a bar of 9% and 39% for predicting no change", "least_change_taken_as_resolved": "26%"}, "mean bond length": {"bar": "missed, with an error in a change of 2.7% among films, against a bar of 2% and 22% for predicting no change", "least_change_taken_as_resolved": "4%"}, "mean coordination number": {"bar": "missed, with an error in a change of 13% (15% among films), against a bar of 10% and 69% for predicting no change", "least_change_taken_as_resolved": "17%"}}}, "atoms_in_the_cell": {"Mg": 13, "N": 28, "O": 29, "Si": 29}, "density_g_per_cm3": 2.758, "youngs_modulus_gpa": 152.381, "mean_coordination": 4.238, "mean_bond_length_angstrom": 1.826, "formation_energy_ev_per_atom": -1.991, "bulk_modulus_gpa": 100.554, "shear_modulus_gpa": 61.078, "failures": [], "structure_from_the_learned_potential": {"cubic_cell_side_angstrom": 10.644, "positions_angstrom": {"Mg": [[0.323, 6.28, 9.732], [6.381, 4.818, 5.38], [0.736, 7.289, 2.054], [2.168, 3.986, 7.897], [6.321, 7.194, 0.461], [1.038, 9.427, 9.49], [9.736, 4.103, 7.988], [3.053, 5.872, 5.508], [3.048, 1.575, 10.555], [7.511, 3.02, 10.523], [0.762, 0.411, 1.245], [2.031, 2.954, 2.597], [6.386, 1.06, 5.109]], "N": [[2.269, 10.341, 0.103], [0.805, 4.453, 6.395], [9.874, 7.443, 0.447], [1.555, 7.347, 6.255], [7.952, 8.188, 7.037], [4.078, 7.939, 0.605], [5.51, 4.188, 8.193], [9.611, 6.289, 2.821], [7.894, 0.306, 6.081], [10.0, 6.226, 7.887], [7.398, 1.03, 9.762], [6.176, 8.031, 2.391], [4.241, 1.657, 1.764], [4.037, 1.146, 4.441], [1.843, 2.068, 5.292], [7.489, 5.539, 1.071], [6.118, 6.708, 8.509], [3.934, 9.672, 2.368], [9.912, 10.196, 10.319], [9.663, 6.641, 5.432], [0.467, 3.753, 3.667], [6.007, 5.103, 3.503], [10.078, 4.572, 1.142], [1.975, 7.434, 9.329], [10.152, 9.878, 6.137], [3.431, 4.199, 4.31], [8.241, 8.681, 4.258], [7.574, 8.384, 10.013]], "O": [[6.2, 2.844, 5.956], [4.01, 8.048, 7.509], [8.365, 9.476, 1.743], [7.669, 5.376, 6.808], [4.115, 4.3, 1.806], [3.194, 3.17, 9.354], [1.689, 9.356, 7.601], [8.047, 4.342, 9.09], [4.868, 10.561, 10.335], [9.511, 2.3, 10.47], [9.9, 2.265, 5.826], [8.434, 4.033, 3.353], [1.89, 6.22, 0.96], [0.324, 8.321, 3.664], [9.668, 1.267, 8.12], [2.098, 9.868, 5.083], [6.081, 9.631, 8.207], [6.673, 3.064, 1.9], [5.428, 3.296, 10.529], [3.759, 2.928, 6.718], [1.288, 2.464, 0.776], [5.286, 1.402, 8.151], [6.295, 0.029, 3.321], [5.055, 6.175, 5.927], [3.802, 6.718, 3.161], [1.59, 0.883, 2.957], [4.052, 5.607, 10.117], [0.534, 4.114, 9.363], [3.259, 5.688, 7.587]], "Si": [[0.322, 6.108, 6.439], [4.659, 0.473, 2.913], [4.44, 4.155, 9.556], [4.7, 6.558, 7.444], [9.441, 0.837, 6.53], [7.167, 4.592, 2.462], [7.239, 9.192, 2.908], [6.907, 5.159, 8.301], [1.037, 9.119, 6.047], [3.432, 2.716, 5.12], [3.723, 9.684, 0.574], [0.531, 3.175, 5.239], [9.098, 6.085, 1.157], [0.1, 3.387, 0.128], [6.982, 8.305, 8.475], [2.255, 0.662, 4.396], [5.29, 2.755, 7.289], [8.737, 6.711, 6.849], [6.008, 0.298, 9.177], [8.897, 8.891, 0.257], [5.094, 3.015, 1.469], [9.579, 7.555, 3.989], [9.056, 0.877, 9.635], [4.383, 5.123, 3.225], [2.42, 7.817, 7.759], [4.528, 8.032, 2.35], [2.973, 6.792, 10.573], [9.919, 4.567, 2.907], [8.455, 9.371, 5.835]]}}, "structure_relaxed_by_dft": {"cubic_cell_side_angstrom": 10.615, "positions_angstrom": {"Mg": [[0.366, 6.3, 9.73], [6.409, 4.792, 5.37], [0.788, 7.391, 2.107], [2.145, 3.932, 7.881], [6.315, 7.198, 0.46], [1.044, 9.441, 9.37], [9.7, 4.089, 8.026], [3.08, 5.862, 5.494], [3.066, 1.573, 10.527], [7.487, 2.983, 10.506], [0.759, 0.46, 1.186], [2.049, 2.92, 2.605], [6.337, 1.046, 5.11]], "N": [[2.262, 10.315, 0.077], [0.706, 4.332, 6.442], [9.89, 7.489, 0.459], [1.541, 7.216, 6.183], [7.904, 8.138, 7.038], [4.093, 7.93, 0.583], [5.487, 4.164, 8.177], [9.711, 6.35, 2.824], [7.816, 0.275, 6.11], [9.983, 6.203, 7.911], [7.384, 1.036, 9.717], [6.157, 8.012, 2.383], [4.248, 1.684, 1.782], [4.043, 1.138, 4.431], [1.839, 2.034, 5.261], [7.511, 5.615, 1.108], [6.069, 6.683, 8.524], [3.919, 9.66, 2.351], [9.901, 10.204, 10.269], [9.58, 6.52, 5.458], [0.501, 3.757, 3.668], [5.986, 5.091, 3.499], [10.076, 4.597, 1.155], [1.996, 7.447, 9.251], [10.074, 9.819, 6.04], [3.417, 4.188, 4.302], [8.194, 8.615, 4.256], [7.564, 8.383, 9.993]], "O": [[6.174, 2.838, 5.929], [3.96, 7.992, 7.396], [8.369, 9.464, 1.755], [7.646, 5.327, 6.853], [4.111, 4.321, 1.796], [3.178, 3.132, 9.33], [1.566, 9.283, 7.427], [8.014, 4.335, 9.133], [4.864, 10.567, 10.325], [9.497, 2.324, 10.417], [9.836, 2.165, 5.677], [8.44, 4.133, 3.383], [1.871, 6.304, 0.958], [0.362, 8.28, 4.017], [9.651, 1.289, 8.051], [2.138, 9.792, 5.003], [6.02, 9.583, 8.203], [6.706, 3.096, 1.879], [5.42, 3.314, 10.507], [3.731, 2.908, 6.709], [1.29, 2.473, 0.788], [5.26, 1.383, 8.115], [6.291, 0.016, 3.321], [5.076, 6.125, 5.916], [3.776, 6.719, 3.158], [1.574, 0.859, 2.927], [4.007, 5.585, 10.096], [0.561, 4.133, 9.361], [3.266, 5.584, 7.555]], "Si": [[0.303, 6.007, 6.447], [4.659, 0.475, 2.904], [4.404, 4.144, 9.524], [4.67, 6.508, 7.427], [9.398, 0.791, 6.468], [7.17, 4.635, 2.462], [7.225, 9.158, 2.9], [6.866, 5.136, 8.334], [0.933, 8.948, 5.72], [3.416, 2.703, 5.108], [3.717, 9.664, 0.556], [0.504, 3.113, 5.221], [9.121, 6.131, 1.171], [0.112, 3.407, 0.142], [6.937, 8.274, 8.471], [2.264, 0.634, 4.365], [5.265, 2.741, 7.269], [8.702, 6.666, 6.892], [5.991, 0.299, 9.145], [8.892, 8.906, 0.248], [5.107, 3.041, 1.481], [9.509, 7.485, 4.078], [9.042, 0.899, 9.572], [4.365, 5.121, 3.225], [2.358, 7.843, 7.654], [4.515, 8.024, 2.336], [2.969, 6.814, 10.513], [9.945, 4.596, 2.913], [8.384, 9.325, 5.839]]}}, "run_times": ["melt and quench on the learned potential PET-MAD-S 1.6 (with VASP's single points, to correct its pressure), 6 runs (99 to 103 atoms): 4,529 to 5,302 s each on 4 vCPUs (AMD EPYC).", "r²SCAN+rVV10 relaxation in VASP, 6 runs (99 to 103 atoms): 238 to 382 s each on 16 vCPUs (AMD EPYC, Intel Xeon).", "r²SCAN response to a field in VASP, 4 runs (99 to 103 atoms): 469 to 828 s each on 16 vCPUs (AMD EPYC, Intel Xeon).", "r²SCAN+rVV10 force constants in VASP, 4 runs (99 to 103 atoms): 369 to 522 s each on 16 vCPUs (AMD EPYC, Intel Xeon).", "r²SCAN+rVV10 elastic constants in VASP, 6 runs (99 to 103 atoms): 440 to 801 s each on 16 vCPUs (AMD EPYC, Intel Xeon).", "HSE06 levels in VASP, 4 runs (99 to 103 atoms): 97 to 119 s each on 16 vCPUs (AMD EPYC, Intel Xeon).", "r²SCAN optical spectrum in VASP, 4 runs (99 to 103 atoms): 478 to 696 s each on 16 vCPUs (AMD EPYC)."]}